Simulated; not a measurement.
{"formula": "Mg3Cd", "space_group": "P6_3/mmc", "property": "sound speeds, the Debye temperature, and rough estimates of the thermal conductivity", "method": {"name": "Christoffel's equation for sound, starting from the crystal as relaxed in rev-vdW-DF2", "program": "VASP 6.6.1", "run_in": "rev-vdW-DF2", "by_quantity": ["Debye temperature, longitudinal speed of sound, transverse speed of sound: rev-vdW-DF2, from the elastic constants"], "in_general": "The elastic constants, from strained cells in the ground state's own method, give the speeds and the Debye temperature. Cahill's model gives the conductivity of a glass, and Slack's formula a rough one for the crystal, with no scattering calculated and the anharmonicity guessed from Poisson's ratio. In our test on 51 measured crystals, with r²SCAN's elastic constants, Slack's was typically off by a factor of 2.6, either way. The ground state's own program gives the stresses. Our own scripts fit the elastic constants to them, and apply the published formulas."}, "structure": {"cell": {"a": 6.267, "c": 5.073}, "sites": [["Mg", "6h", 0.8321, 0.6642, 0.25], ["Cd", "2c", "1/3", "2/3", 0.25]], "relaxed_in": "rev-vdW-DF2", "starting_structure": "a calculated one from the Materials Project"}, "values": {"longitudinal_sound_speed_of_a_polycrystal_in_km/s": 4.34, "shear_sound_speed_of_a_polycrystal_in_km/s": 2.35, "Debye_mean_of_the_sound_speeds_in_km/s": 2.62, "highest_sound_speed_in_any_direction_in_km/s": 4.36, "lowest_sound_speed_in_any_direction_in_km/s": 2.26, "acoustic_impedance_of_a_polycrystal_in_MRayl": 15.5, "Debye_temperature_from_the_elastic_constants_in_K": 281, "least_lattice_thermal_conductivity_at_300_K_by_Cahill's_model_in_W/(m_K)": 0.61, "lattice_thermal_conductivity_at_300_K_by_Slack's_formula_in_W/(m_K)": null}, "notes_on_the_results": {"notes": ["Sound, from the elastic constants by VASP's rev-vdW-DF2: in a polycrystal 4.34 km/s lengthwise and 2.35 in shear, from a bulk modulus of 40.8 GPa, a shear modulus of 19.8 GPa and a density of 3.57 g/cm³. Its acoustic impedance is 15.5 MRayl.", "The three waves' speeds in km/s are 4.36, 2.40 and 2.26 along a; 4.32, 2.40 and 2.40 along c. Over all directions they range from 2.26 to 4.36.", "Debye temperature: 281 K, from a mean speed of 2.62 km/s, which is over the single crystal's directions and weights the slowest waves most.", "Cahill's model gives 0.61 W/(m K) at 300 K for the conductivity that its lattice would have as a glass, which is roughly the least that it could have.", "In rev-vdW-DF2 it is a metal, whose electrons carry and scatter heat, so Slack's estimate is left out."]}, "run_times": {"this_calculation": ["The learned potential PET-OMat, finite-difference Hessian to precondition DFT's relaxation, 4 runs (8 atoms): 6 to 7 s each on 4 vCPUs (AMD EPYC), summing to 25 s.", "VASP, rev-vdW-DF2 relaxation in a fixed cell for the elastic constants, 4 runs (8 atoms, 1,694 k-points): from 4.4 min (2 steps) to 20 min (3 steps) on 16 vCPUs, summing to 49 min.", "Together these used 13 vCPU-hours."]}}